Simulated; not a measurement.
{"formula": "CaPdP2O7", "space_group": "Imma", "property": "lattice thermal conductivity", "of": {"temperature_K": 600}, "method": {"name": "the phonons' Boltzmann equation with three-phonon, four-phonon and isotope scattering, and wave-like tunnelling between branches, on forces from r²SCAN", "program": "The DFT code, phono3py 4.13 and FourPhonon 1.3, with our own scripts for the force constants", "known_error": "In our test of r²SCAN near 300 K on 44 crystals that are bonded in three dimensions, it lay typically 13% above single crystals' measured values and 50% above polycrystals', and one in ten was off by a factor of 2."}, "notes": ["The crystal is taken as perfectly ordered, and any mixing of its elements on one kind of site, as in a solid solution, would usually lower the conductivity, and greatly if their masses differ widely.", "The conductivity is a mean over directions, for the perfect lattice as it is at 0 K, whether or not that survives to this temperature.", "The force constants were fitted to the forces in 64 randomly displaced supercells, with Born charges found by perturbation theory with r²SCAN.", "The strongest bonds set the cubic forces' share, which says little of a loosely held atom.", "The carriers' medians are weighted by the heat that each mode carries, and that of the free path needn't be the product of the other two. These medians follow whichever modes still carry the heat, so more scattering can raise them.", "Branches are counted from the lowest at each wavevector.", "The phonons' mesh has 294 wavevectors, and a listed mode's share of the heat is that of all its equivalent wavevectors together. The modes nearest Γ also stand for the longer waves that the mesh misses, so their shares, and those of the lowest frequencies, depend on the mesh. The four-phonon rates are sampled at random, so the lifetime and share of a mode that is scattered mostly that way can be far off.", "Tunnelling between branches is in the conductivity, and is left out of the shares of the heat and of the medians.", "The grains' walls are taken to scatter every phonon. The values by axis within one grain have the bulk crystal's tunnelling.", "An element's sites are numbered in the order in which the structure lists them.", "Wavevectors q are in the reciprocal axes of the conventional cell. After ≡ comes the shortest equivalent one."], "caution": "The crystal's structure or ground state is in some doubt; see the notes after the results.", "values": {"conductivity_W_per_m_K": 2.0, "conductivity_by_axis_W_per_m_K": {"a": 2.1, "b": 1.8, "c": 2.2}, "isotopically_pure_conductivity_W_per_m_K": 2.0, "conductivity_in_100_nm_grains_W_per_m_K": 1.8, "conductivity_by_axis_within_one_100_nm_grain_W_per_m_K": {"a": 1.9, "b": 1.7, "c": 1.9}, "frequency_below_which_heat_is_carried_in_100_nm_grains_cm-1": {"50%": 75, "90%": 293}, "percent_of_heat_by_the_lowest_three_branches_in_100_nm_grains": 54, "lattice_thermal_diffusivity_mm2_per_s": 0.72, "isochoric_heat_capacity_MJ_per_m3_K": 2.85, "heat_carriers": {"median_free_path_nm": 5.9, "median_speed_km_per_s": 2.5, "median_lifetime_ps": 2.5, "percent_of_heat_capacity_that_carries_half_the_heat": 1.4}, "frequency_below_which_heat_is_carried_cm-1": {"50%": 66, "90%": 253}, "percent_of_heat_by_frequency_cm-1": {"0 to 50": 31, "50 to 100": 38, "100 to 150": 13, "150 to 200": 5, "200 to 250": 3, "250 to 300": 2, "300 to 350": 2, "350 to 400": 1, "400 to 450": 0, "450 to 500": 2, "over 500": 4}, "percent_of_heat_by_branch": {"1": 16, "2": 22, "3": 22, "4": 5, "5": 4, "6": 4, "7 to 66": 28}, "modes_that_carry_the_most_heat": [{"branch": 3, "at": "q = (0, 0, 1/7)", "equivalent_wavevectors": 2, "frequency_cm-1": 47, "speed_km_per_s": 6.8, "lifetime_ps": 11, "percent_of_heat": 4.9}, {"branch": 2, "at": "q = (1/7, 0, 0)", "equivalent_wavevectors": 2, "frequency_cm-1": 24, "speed_km_per_s": 2.9, "lifetime_ps": 36, "percent_of_heat": 3.7}, {"branch": 3, "at": "q = (0, 1/3, 0)", "equivalent_wavevectors": 2, "frequency_cm-1": 52, "speed_km_per_s": 5.8, "lifetime_ps": 7.3, "percent_of_heat": 3.4}, {"branch": 3, "at": "q = (1/7, 0, 1/7)", "equivalent_wavevectors": 4, "frequency_cm-1": 56, "speed_km_per_s": 4.9, "lifetime_ps": 6.8, "percent_of_heat": 3.3}, {"branch": 3, "at": "q = (1/7, 0, 0)", "equivalent_wavevectors": 2, "frequency_cm-1": 40, "speed_km_per_s": 4.8, "lifetime_ps": 7.4, "percent_of_heat": 2.1}, {"branch": 1, "at": "q = (0, 0, 1/7)", "equivalent_wavevectors": 2, "frequency_cm-1": 18, "speed_km_per_s": 2.3, "lifetime_ps": 40, "percent_of_heat": 2.0}, {"branch": 2, "at": "q = (0, 1/3, 1/7)", "equivalent_wavevectors": 4, "frequency_cm-1": 40, "speed_km_per_s": 3.4, "lifetime_ps": 7.6, "percent_of_heat": 1.8}, {"branch": 1, "at": "q = (1/7, 1/3, 0)", "equivalent_wavevectors": 4, "frequency_cm-1": 36, "speed_km_per_s": 2.8, "lifetime_ps": 10, "percent_of_heat": 1.8}], "heat_capacity_weighted_anharmonic_linewidth_percent_of_frequency": 3.5, "cubic_forces_at_classical_thermal_displacements_percent_of_harmonic": 19, "four_phonon_percent_of_heat_carrying_phonons_scattering": 16, "tunnelling_percent_of_conductivity": 23}, "structure": {"cell": {"a": 5.873, "b": 12.963, "c": 7.26}, "sites": [["Ca", "4a", 0, 0, 0], ["Pd", "4c", 0.25, 0.25, 0.25], ["P", "8h", 0, 0.1398, 0.5616], ["O", "4e", 0, 0.25, 0.6632], ["O", "8h", 0, 0.0574, 0.7031], ["O", "16j", 0.2192, 0.1374, 0.4434]], "relaxed_in": "r²SCAN", "starting_structure": "a calculated one from the Materials Cloud three-dimensional crystals database, as copied in the data set Massive Atomic Diversity"}, "ground_state": {"method": "r²SCAN", "program": "dft", "energy_above_hull_meV_per_atom": 0, "magnetic_order": "none"}, "notes_on_the_results": {"notes": ["The conductivity would be 16% higher without four-phonon scattering, and unchanged in the relaxation-time approximation.", "Our own correction for the longest sound waves, which phono3py's mesh samples poorly, gives 10% of the conductivity.", "Tunnelling isn't calculated again for the mean values without four-phonon scattering, with one isotope of each element and in grains, but is held at 0.47 W/(m K).", "By the fitted force constants, the lowest optical mode at Γ is 61 cm⁻¹, with 46% of its kinetic energy on O (30% on O2 and 15% on O3), 39% on Pd and 12% on Ca; and the lowest mode of the waves that double the cell, at the zone-boundary point q = (0, 0, 1) ≡ (0, 1, 0), is 42 cm⁻¹, with 65% of its kinetic energy on O (32% on O2 and 22% on O3) and 30% on P.", "A separate calculation of its harmonic spectrum, by frozen waves, found no imaginary mode at its own wavevectors.", "The remaining notes are on the crystal's structure and ground state.", "In our tests on compounds of Rh, Ir, Pd, Pt or Au with oxygen or a halogen, so narrow a gap in r²SCAN was typically 45 to 65% narrower than HSE06's, which may itself be too wide."]}, "run_times": {"this_property": ["Drawing of randomly displaced supercells: 2 s on 4 vCPUs (AMD EPYC).", "r²SCAN single point, 68 runs: from 8 s (66 atoms, 6 k-points) to 54 s (110 atoms, 9 k-points) on 16 vCPUs, summing to 26 min.", "r²SCAN DFPT permittivity and Born charges with their ground state (22 atoms, 135 k-points, further k-points of its own for the field's response): 2.7 min on 16 vCPUs (AMD EPYC).", "phono3py and FourPhonon, phonon Boltzmann transport with three-phonon scattering and randomly sampled four-phonon processes, after a fit of force constants to given forces (22 atoms, 294 three-phonon q-points): 3.5 min on 16 vCPUs (Intel Xeon).", "Together these used 8.6 vCPU-hours."]}}